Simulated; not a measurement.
{"step": "Rh(MeCp)(chd)* → Rh(cyclo[C(CH2)CHCHCHCH])(chd)* + H*", "covered_by": "H*, 20 in the cell, or 11.2 a nm²", "abbreviations": {"MeCp": "methylcyclopentadienyl, C6H7", "chd": "1,3-cyclohexadiene, C6H8"}, "face": "Rh(211)", "about": "Part of a network of reactions for the thermal atomic layer deposition of Rh on itself. The slab was cut from the crystal at rev-vdW-DF2's lattice (a = 3.811 Å), and is 8.4 Å thick, with its lowest 50% of atoms held. It has (111) terraces three atoms wide, between (100) steps. In rev-vdW-DF2's tests of this slab with Cl, CO and an adatom, a finer k-mesh than the energies' moved an energy of adsorption by up to 0.02 eV (1.3%), a wider cell (where the site was the same) by 0.006 eV (0.4%), and more held layers by 0.03 eV (1.7%), where the percentages are of those energies' mean size. The clean slab has no moment in rev-vdW-DF2, but r²SCAN+rVV10 has a magnetic state that is 2 meV an atom lower, which isn't used.", "method": "Plane-wave PAW DFT in our DFT code. rev-vdW-DF2 made the structures and vibrations, from starts that learned potentials proposed, and r²SCAN+rVV10, optB88-vdW and RPBE are single points on those structures. optB88-vdW is close kin to rev-vdW-DF2, so their agreement shows little. RPBE has no dispersion, so it binds large fragments too weakly, to the slab and to each other. A star marks what is adsorbed. Energies are electronic, with no zero-point energy unless they say so. PET-MAD ran with D3 dispersion. The slab is Rh120, with its lowest 60 atoms held, in a cell of 1.78 nm² by 27.5 Å, with a dipole correction. Its k-mesh is 2×2 shifted for structures and 2×2 shifted for energies, which are extrapolated from a Gaussian smearing of 0.2 eV. Each energy had a search for lower electronic states. rev-vdW-DF2's also tested for a magnet, and the other methods have spin only where it found one. In a bond or a structure the slab's atoms are marked (s) and the layer's (l), and z is from the slab's highest atom under the layer alone. Atoms count as bonded within 1.22 times the sum of their covalent radii plus 0.1 Å, and hollows of different stacking aren't told apart. Wavenumbers are with the slab held still, so by the reduced mass the stretch of a bond to one of its atoms is too low, by up to about half where that atom is much the lighter. The layer is held still too, so the stretch of a heavy atom's bond to one of its light atoms can be several times too low. The layer's copies are spectators, and whatever the equation names is added to them. Every structure has that same count, which stay whole on the slab but are arranged anew, and its energy is taken against the layer alone, as its own search arranged it, which needn't be the lowest way. What is added can squeeze the spectators into the rest of a small cell, which can cost more than on a wide face at this coverage. Only a metal atom that is added, bare or in a complex, may bond to spectators, and not if one of its ligands is their like. Any other bond to one counts as another species, and so as another step. Whether such a layer would form, or last at a process's temperature, isn't tested here. Each reactant and product is at its lowest found, in a cell of its own with the whole layer. But Rh(MeCp)(chd)* was sought by landing the free molecule, so a lower form may lie behind a barrier. A path may pass through such a form, and the values still count from the given one.", "the_layer_alone_in_rev-vdW-DF2": {"copies_by_their_bonds": {"H to 2 Rh": 10, "H to 3 Rh": 10}}, "search": "The learned potential PET-MAD began 18 scans and 40 guesses with the bonds half made, tried tops in 64 further arrangements of the spectators, and refined the lowest. DFT tried 3 of its lowest paths, and a lower one may exist. Moves between sites, of the spectators too, are taken to be faster than the step.", "known_errors": ["Against 15 barriers of small molecules on Ru, Rh, Ir and NiAl, derived from measurements (three are those of functionals that match molecular beams, one of them RPBE), the mean absolute error was 0.41 eV (46% of the mean size) in rev-vdW-DF2, 0.50 (55%) in r²SCAN+rVV10, 0.35 (39%) in optB88-vdW and 0.16 (18%) in RPBE. On average rev-vdW-DF2 put the 7 from the gas 0.56 eV (77%) too low, the 5 splittings on the surface 0.29 eV (31%) too low and the 3 recombinations 0.28 eV (22%) too high. In rev-vdW-DF2, 29 differences between them of over 0.2 eV (0.87 on average) were 58% off, and 86% had the right sign. So rev-vdW-DF2 missed our pass mark (0.2 eV and 25%, with differences under 50% off and 85% right in sign). RPBE met it. Trends between faces are barely tested. No measured case had a halogen, a precursor or a large ligand, or was on Mo or a silicide.", "In all 26 whole reactions that were checked against tabulated enthalpies (of metal halides, carbonyls and RuO₄), all four methods put the way from the gaseous precursor to the film too far uphill, by a mean 1.6 to 1.9 eV a molecule (47% to 57% of the mean size). Their spread doesn't show this error, and how it's shared among the steps is unknown.", "That check is of clean faces. Among spectators only two values were checked, water's binding among O on Ru and CO's barrier to burning among O on Rh (with 0.44 of a layer, against the measured 0.5), and the mean absolute error was 0.18 eV (20% of the mean size) in rev-vdW-DF2, 0.33 (37%) in r²SCAN+rVV10, 0.18 (21%) in optB88-vdW and 0.27 (30%) in RPBE. These are too few for a pass.", "A lower arrangement may exist. A fragment that is no step's reactant has seldom had such a start.", "Of 161 random states and tops on covered faces, a search twice as long from another seed found one lower by over 0.1 eV for 29 (18%), by 1.12 eV at most, and only a higher one for 25. It found one for 1 of the 2 that had none.", "In 14 random cases with no spin in the narrower cells, VASP's r²SCAN+rVV10 gave the saddles' heights over their two ends within 0.008 eV of this program's on average (1.0% of their mean size), and 0.04 eV at worst."], "outcome": "The top is a saddle that was converged on DFT's forces, with a negative curvature along its mode. DFT relaxations from its two sides gave the structures before and after it. Those could stop at 0.05 eV/Å, so either may be a shelf and no true minimum.", "top_above_the_reactants_eV": {"covered": {"rev-vdW-DF2": 0.71, "r²SCAN+rVV10": 0.71, "optB88-vdW": 0.78, "RPBE": 0.81, "range": "0.10 eV, 13% of their mean size (0.07 eV without RPBE)"}, "clean": {"rev-vdW-DF2": 0.62, "r²SCAN+rVV10": 0.69, "optB88-vdW": 0.71, "RPBE": 0.48}}, "top_above_the_free_molecule_eV": {"covered": {"rev-vdW-DF2": -1.64, "r²SCAN+rVV10": -2.35, "optB88-vdW": -1.43, "RPBE": 1.75, "range": "4.10 eV, 229% of their mean size (0.92 eV without RPBE)", "signs": "differ, but only by RPBE's"}, "clean": {"rev-vdW-DF2": -2.69, "r²SCAN+rVV10": -3.27, "optB88-vdW": -2.52, "RPBE": 0.51}}, "rise_of_the_top_from_the_clean_face_eV": {"rev-vdW-DF2": 1.04, "r²SCAN+rVV10": 0.92, "optB88-vdW": 1.09, "RPBE": 1.24, "range": "0.32 eV, 30% of their mean size (0.17 eV without RPBE)", "signs": "agree"}, "entrance": "PET-MAD pressed the molecule through the layer onto the slab and lifted it off in several ways, and DFT relaxed only the highest point of the lowest one or two, with the height of its centre held and springs that keep its bonds from stretching far, which can raise it. A point whose layer then moved by over 0.8 Å is passed over, so the easiest way in may be lower. It lay 3.5 Å from the slab, and at -0.59 eV against the free molecule in rev-vdW-DF2. So no clear barrier over the gas was seen, but the potential may hide one further in.", "rates": {"about": "By transition-state theory, at kT/h over the highest in free energy of the top and the two sides, with no tunnelling, diffusion or count of equivalent paths. Where two fragments meet, a constant is per site, and is to be multiplied by both coverages. The adsorbate's atoms vibrate harmonically on a rigid slab, with imaginary modes and those under 50 cm⁻¹ raised to that, which understates the entropy of what is loosely bound. They leave out the layer's own vibrations and the entropy of its arrangements. The products apart have no energy here, so no rise to them is counted.", "°C": [200, 300, 400], "forward": {"rev-vdW-DF2_zero_point_change_to_the_top_eV": -0.11, "rev-vdW-DF2_prefactor_over_the_top_at_300_°C_per_s": "1.4e+12", "log10_rate_constant_per_s": {"rev-vdW-DF2": [5.7, 6.9, 7.7], "r²SCAN+rVV10": [5.8, 6.9, 7.7], "optB88-vdW": [5.1, 6.3, 7.2], "RPBE": [4.7, 6.0, 6.9], "range": [1.1, 0.9, 0.8], "range_without_RPBE": [0.7, 0.6, 0.5]}}, "from_the_gas": {"about": "Of an ideal gas that is trapped at every collision, and then either leaves or takes this step, on 15 sites a nm². It assumes a free way to where the path begins, which may be a ready hole in the layer, so the real chance may be orders of magnitude lower.", "collisions_per_site_and_s_at_10_Pa": [5000.0, 4500.0, 4200.0], "log10_chance_per_collision_if_the_way_in_is_free": {"rev-vdW-DF2": [0.0, 0.0, 0.0], "r²SCAN+rVV10": [0.0, 0.0, 0.0], "optB88-vdW": [0.0, 0.0, 0.0], "RPBE": [-24.5, -21.4, -19.2], "range": [24.5, 21.4, 19.2], "range_without_RPBE": [0.0, 0.0, 0.0]}}}, "in_rev-vdW-DF2": {"apart": {"Rh(MeCp)(chd)*": "Rh to 5 Rh; C to 1 Rh (×4)", "H*": "H to 2 Rh"}, "along_the_path": {"before": {"eV_against_the_top_on_the_structures_mesh": -0.71, "parting_C2–H5_Å": 1.1, "bonded": "Rh to 5 Rh; C to 1 Rh (×4)"}, "top": {"eV_against_the_top_on_the_structures_mesh": 0.0, "parting_C2–H5_Å": 1.71, "bonded": "Rh to 5 Rh; C to 1 Rh (×5); H to 2 Rh"}, "after": {"eV_against_the_top_on_the_structures_mesh": 0.0, "parting_C2–H5_Å": 1.8, "bonded": "Rh to 5 Rh; C to 1 Rh (×5); H to 2 Rh"}}, "at_the_top": {"bonds_to_the_slab_Å": {"Rh1–Rh(s)": [2.71, 2.71, 2.72, 2.82, 2.92], "C2–Rh(s)": [2.23], "H5–Rh(s)": [1.71, 1.77], "C6–Rh(s)": [2.1], "C7–Rh(s)": [2.18], "C11–Rh(s)": [2.1], "C13–Rh(s)": [2.25]}, "own_bonds_Å": {"C2–C6": 1.42, "C6–C7": 1.46, "Rh1–C9": 2.15, "C7–C9": 1.48, "C9–C11": 1.5, "C6–C13": 1.48, "C11–C13": 1.48, "Rh1–C15": 2.18, "Rh1–C17": 2.2, "C15–C17": 1.44, "Rh1–C19": 2.36, "C17–C19": 1.41, "C19–C21": 1.5, "C21–C24": 1.54, "Rh1–C27": 2.33, "C15–C27": 1.41, "C24–C27": 1.51}, "bader_charge_e": 0.09, "bader_charges_e": {"Rh1": 0.27, "C2": -0.09, "C6": -0.06, "C7": -0.08, "C9": -0.08, "C11": -0.09, "C13": -0.09, "C15": -0.09, "C17": -0.09, "C19": -0.07, "C21": 0.05, "C24": 0.05, "C27": -0.07}, "work_function_eV": {"the_layer_alone": 5.7, "with_it": 4.3}, "wavenumbers_cm-1": "33 73 94 95 113 121 137 159 169 203 219 236 280 294 319 335 347 398 412 420 528 531 545 569 594 659 738 753 779 780 797 807 830 833 835 858 861 889 898 902 925 947 957 965 971 986 987 995 1045 1066 1113 1122 1151 1166 1201 1210 1225 1250 1256 1277 1287 1297 1320 1382 1388 1422 1423 1448 1451 1471 2908 2920 2934 2945 2947 2961 2969 3014 3020 3021 3028 3056 3104 3104", "to_the_nearest_spectators_Å": ["H5–H(l) 2.15", "H16–H(l) 2.15", "H16–H(l) 2.20"], "structure_Å": "Rh1 0.00 0.00 0.99; C2 -2.78 4.25 2.26; H3 -2.60 5.27 2.60; H4 -3.49 3.68 2.87; H5 -3.65 5.19 1.12; C6 -1.72 3.56 1.60; C7 -1.46 2.14 1.83; H8 -2.02 1.67 2.64; C9 0.01 1.99 1.80; H10 0.48 1.78 2.76; C11 0.59 3.24 1.21; H12 1.46 3.63 1.77; C13 -0.53 4.19 1.01; H14 -0.35 5.25 1.26; C15 1.02 -1.63 2.01; H16 1.50 -2.40 1.40; C17 -0.38 -1.70 2.33; H18 -0.99 -2.55 1.97; C19 -0.91 -0.64 3.08; H20 -2.00 -0.59 3.16; C21 -0.11 0.02 4.17; H22 -0.30 -0.55 5.10; H23 -0.51 1.03 4.37; C24 1.40 0.06 3.85; H25 1.96 -0.55 4.58; H26 1.80 1.08 3.96; C27 1.71 -0.50 2.49; H28 2.73 -0.33 2.12; Rh(s) -0.39 1.57 -1.44; Rh(s) 0.14 -1.06 -1.49; Rh(s) 1.99 0.69 -0.74; Rh(s) -2.41 1.17 0.13; Rh(s) -2.01 -1.49 -0.05; Rh(s) -3.18 3.81 0.11; Rh(s) -3.74 6.49 0.01; Rh(s) 1.46 3.30 -0.70; Rh(s) -0.93 4.22 -1.20; H(l) -5.46 6.14 0.47; H(l) 3.26 -3.17 0.44; H(l) 0.02 -3.48 0.16"}}, "notes": ["In RPBE the reactant lies above the free molecule at this structure, so barriers and rates from that state mean little there."], "doubts": ["Some of these results are doubtful; see the notes after them."], "notes_on_the_results": {"doubts": ["Rh(MeCp)(chd)* has a ring that lies on the surface, and holds its Rh by only one carbon, so it's well on the way to splitting.", "Rh(MeCp)(chd)* on the clean face has a ring that lies on the slab, and holds its Rh by only one carbon, so it's well on the way to splitting.", "On a rigid slab the saddle has no imaginary mode, so its lowest one is left out of the rates."]}, "run_times": ["a search for a fragment's layers with the learned potential PET-MAD (162 atoms): 3,652 s on 16 vCPUs (AMD EPYC).", "anneals by molecular dynamics, and relaxations with a learned potential, and not DFT (140 atoms): 106 s on one shared H100.", "relaxations with a learned potential, and not DFT (140 atoms): 1 s on one shared H100.", "rev-vdW-DF2 relaxation of a slab in our DFT code, 4 runs (140 atoms): 114 to 231 s each on 16 vCPUs (AMD EPYC).", "rev-vdW-DF2 single point on a slab in our DFT code, with a search for lower electronic states, 4 runs (140 to 168 atoms): 77 to 1,601 s each on 16 vCPUs (AMD EPYC, Intel Xeon).", "a search for a fragment's poses with the learned potential PET-MAD (148 atoms): 2,821 s on 16 vCPUs (AMD EPYC).", "a search for a step's saddles with the learned potential PET-MAD, 2 runs (148 to 168 atoms): 1,296 to 3,115 s each on 16 vCPUs (Intel Xeon).", "a search for a fragment's poses among spectators with the learned potential PET-MAD (168 atoms): 1,976 s on 16 vCPUs (Intel Xeon).", "rev-vdW-DF2 search for a saddle and its ends in our DFT code, with the learned potential PET-MAD choosing the steps (168 atoms): 6,945 s on 16 vCPUs (Intel Xeon).", "r²SCAN+rVV10 single point on a slab in our DFT code, with a search for lower electronic states, 2 runs (140 to 168 atoms): 224 to 316 s each on 16 vCPUs (AMD EPYC).", "optB88-vdW single point on a slab in our DFT code, with a search for lower electronic states, 2 runs (140 to 168 atoms): 86 to 231 s each on 16 vCPUs (AMD EPYC, Intel Xeon).", "RPBE single point on a slab in our DFT code, with a search for lower electronic states, 2 runs (140 to 168 atoms): 63 to 94 s each on 16 vCPUs (AMD EPYC).", "rev-vdW-DF2 force constants of an adsorbate by finite differences in our DFT code, 5 runs (168 atoms): 2,191 to 8,007 s each on 16 vCPUs (AMD EPYC, Intel Xeon)."]}